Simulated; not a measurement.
{"formula": "Na2BiIO6", "space_group": "P2_1/c", "property": "Bader charges", "method": {"name": "r²SCAN, with Bader's analysis of the density", "program": "our DFT code", "known_error": "In our tests on over 100 crystals, our DFT code's and VASP's mean charges of an element differed by 0.01 e in the median, and by about 0.3 e at most, in perchlorates, where our DFT code's match a calculation with all the electrons."}, "notes": ["A Bader charge is not an oxidation state: in a salt it's usually smaller, and in an alloy it also counts how the atoms share the space.", "Our own script averages the atoms' charges, and gives any maximum of the density on a bond between two like atoms of a non-metal or metalloid to those atoms.", "The values leave out spin–orbit coupling.", "The remaining notes are on the crystal's structure and ground state.", "With spin–orbit coupling a gap in r²SCAN is usually too narrow, so it needn't be nearer the real one than the gap without."], "structure": {"cell": {"a": 5.617, "b": 5.78, "c": 9.814, "beta": 124.91}, "sites": [["Na", "4e", 0.2575, 0.0465, 0.7461], ["Bi", "2a", 0, 0, 0], ["I", "2d", 0.5, 0, 0.5], ["O", "4e", 0.1725, 0.0479, 0.2798], ["O", "4e", 0.2734, 0.6745, 0.0487], ["O", "4e", 0.4014, 0.2291, 0.0653]], "relaxed_in": "r²SCAN", "starting_structure": "a calculated one from the Alexandria database"}, "values": {"mean_charges_e": {"Na": 0.89, "Bi": 2.08, "I": 3.62, "O": -1.25}, "mean_basin_volumes_Å3": {"Na": 8.2, "Bi": 17.5, "I": 8.5, "O": 14.7}}, "ground_state": {"method": "r²SCAN", "program": "our DFT code", "energy_above_hull_meV_per_atom": 0, "magnetic_order": "none"}, "notes_on_the_results": {"notes": ["The remaining notes are on the crystal's structure and ground state.", "Without spin–orbit coupling, a wide gap in r²SCAN of an oxide of Bi is typically within about 10% of the measured edge of absorption."]}, "run_times": {"this_property": ["Our DFT code, r²SCAN single point with Bader charges (20 atoms, 150 k-points): 10 s on 16 vCPUs (AMD EPYC)."]}}